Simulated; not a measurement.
{"formula": "CsReO4", "space_group": "I4_1/amd", "property": "effective masses", "method": {"name": "r²SCAN without spin–orbit coupling or phonons, as the bare bands' conductivity masses, averaged over each edge's carriers at 300 K", "program": "The DFT code and BoltzTraP2 26.3.1"}, "notes": ["A carrier's mass is the harmonic mean over directions.", "The distance to the next band is the least at one k-point, among the states within 0.1 eV of the edge.", "The remaining notes are on the crystal's structure and ground state.", "A real form can lie above another if it is made at high pressure or temperature. DFT can also misrank two forms, as r²SCAN puts rutile above anatase, and hcp Co above bcc.", "The gap in r²SCAN is typically 20 to 30% too narrow, by our tests."], "caution": "Some of these results are doubtful; see the notes after them.", "structure": {"origin_choice": 2, "cell": {"a": 5.912, "c": 14.749}, "sites": [["Cs", "4a", 0, 0.75, 0.125], ["Re", "4b", 0, 0.25, 0.375], ["O", "16h", 0, 0.0101, 0.3079]], "relaxed_in": "r²SCAN", "starting_structure": "a calculated one from the Materials Project"}, "values": {"electron_mass_mₑ": 3.5, "electron_masses_by_direction_mₑ": {"in the ab plane": 2.7, "along c": 8.0}, "electron_density_of_states_mass_mₑ": 3.6, "effective_density_of_conduction_states_at_300_K_per_cm3": 1.7e+20, "conduction_bottom_at": "Γ", "distance_to_the_next_conduction_band_eV": 0.0, "hole_mass_mₑ": 6.0, "hole_masses_by_direction_mₑ": {"in the ab plane": 6.5, "along c": 5.3}, "hole_density_of_states_mass_mₑ": 8.1, "effective_density_of_valence_states_at_300_K_per_cm3": 5.8e+20, "valence_top_at": "Γ", "distance_to_the_next_valence_band_eV": 0.0}, "ground_state": {"method": "r²SCAN", "program": "dft", "energy_above_hull_meV_per_atom": 10, "magnetic_order": "none"}, "notes_on_the_results": {"notes": ["The remaining notes are on the crystal's structure and ground state.", "The crystal lies 10 meV per atom above another structure of this formula, one from the Materials Project in space group Pnma."], "on_the_method": {"known_error": "We have no test on bands as narrow as its electrons' and holes', whose masses depend strongly on the functional, and whose real carriers often hop as small polarons."}}, "run_times": {"this_property": ["r²SCAN single point with band energies (12 atoms, 32 k-points, bands at 27 k-points): 9 s on 4 vCPUs (AMD EPYC).", "r²SCAN single point with band energies, 4 runs (12 atoms, 32 k-points): from 9 s (bands at 156 k-points) to 22 s (bands at 320 k-points) on 16 vCPUs (AMD EPYC), summing to 58 s.", "BoltzTraP2, band interpolation and Boltzmann transport (12 atoms, 10 bands, 253 irreducible k-points): 7 s on 4 vCPUs (Intel Xeon).", "Together these used 17 vCPU-minutes."]}}